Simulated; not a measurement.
{"formula": "BaBe8As6", "space_group": "R-3", "property": "spin–orbit splittings at the band edges", "method": {"name": "r²SCAN with spin–orbit coupling", "program": "dft", "known_error": "In our tests on 11 semiconductors with no atom heavier than tellurium, r²SCAN's split-off energies were typically 5% under the measured ones (in Carrier and Wei, arXiv:cond-mat/0403409), while its gaps are usually too narrow, and its spin splittings have had only one test against measurement (Sakano et al., arXiv:1205.3005)."}, "notes": ["The bands, and so the gap, were made self-consistent with spin–orbit coupling, with no atom moved.", "The crystal has an inversion, which with time reversal keeps every level twofold, so no band's spins are split.", "Coordinates of k are in the reciprocal axes of the conventional cell."], "structure": {"cell": {"a": 9.737, "c": 9.759}, "sites": [["Ba", "3a", 0, 0, 0], ["Be", "6c", 0, 0, 0.3317], ["Be", "18f", 0.056, 0.2485, 0.4233], ["As", "18f", 0.053, 0.2458, 0.6595]], "relaxed_in": "r²SCAN", "starting_structure": "a calculated one from the Alexandria database"}, "values": {"r²SCAN_gap_without_the_coupling_eV": 0.65, "r²SCAN_gap_with_the_coupling_eV": 0.54, "valence_top_at": "Γ", "conduction_bottom_at": "zone-boundary point k = (0.5, 0.5, 0)", "valence_spin_splitting_meV": 0, "valence_spin_splitting_coefficient_α_eV_Å": 0, "conduction_spin_splitting_meV": 0, "conduction_spin_splitting_coefficient_α_eV_Å": 0}, "ground_state": {"method": "r²SCAN", "program": "dft", "energy_above_hull_meV_per_atom": 71, "magnetic_order": "none"}, "notes_on_the_results": {"notes": ["Without the coupling, neither edge is a threefold level that lies clear of the other bands, so no split-off energy is given.", "The remaining notes are on the crystal's structure and ground state.", "At its size, the gap in r²SCAN is typically 20 to 40% too narrow, by our tests, and can be under half the real one."]}, "run_times": {"this_property": ["r²SCAN+SOC single point with band energies (15 atoms, 81 k-points, with a search for the band edges over many further k-points): 23 s on 16 vCPUs (Intel Xeon)."]}}